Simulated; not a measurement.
{"material": "GaN with Zn on 8.33% of the cation sites and Si on 8.33% of the cation sites, as a (0001) film at -2% biaxial strain", "series": ["GaN with 4 X on cation sites and 4 Si on cation sites, in a cell of 48 formula units, as a film at -2% strain: the element X changes", "GaN with 4 Zn on cation sites and 4 X on cation sites, in a cell of 48 formula units, as a film at -2% strain: the element X changes", "GaN with 4 Zn on cation sites and 4 Si on cation sites, in a cell of 48 formula units, as a film: the strain changes", "GaN with n Zn on cation sites and n Si on cation sites, in a cell of 48 formula units, as a film at -2% strain: the number n changes"], "method": "Plane-wave PAW DFT in our DFT code, with static nuclei, in a neutral periodic cell of 48 formula units, Ga40Zn4Si4N48. Structures were searched with the learned potential PET-MAD, which also proposed the steps, and relaxed on r²SCAN+rVV10's forces at the k-point (¼, ¼, ¼). Values in r²SCAN, PBEsol and LDA are each relaxed again in that functional, on its own lattice, and HSE06's are single points on the r²SCAN+rVV10 structures. Energies, gaps and charges are taken on four k-points that include Γ, after a search for lower electronic states, which also tries spin in the main method, and in the others if the gap is narrow. A gap is between the last filled and the first empty level there, a defect's included. The smooth cutoff is centred at 570 eV, or 510 eV in HSE06. The film is a bulk cell with no surfaces, whose plane is held at this strain from the same composition's stress-free wurtzite phase (positive is tensile). Its height is free. The cations are in one fixed quasi-random arrangement. Coordinations are Hoppe's effective ones, with their weighted bond lengths. The layered structure is the wurtzite's own cell, relaxed with each column's mean buckling held at zero, so it needn't be a minimum. Two cells' levels are lined up by the mean electrostatic potential at their N atoms. There is no vibrational, surface or interface energy.", "known_errors": ["The checks against measurements give mean differences, for r²SCAN+rVV10 unless another method is named. Our marks were set beforehand. A value's is in brackets, and changes between compositions or stresses have to be within 50% of their size, with 80% going the right way.", "The lattice constant a, against AlScN and GaScN films: 0.8% off on 13 values (mark 1%); the changes are 31% off; 9 of 9 go the right way. This met our marks.", "The ratio c/a, against AlScN, AlBN, GaScN and ZnMgO films: 0.9% off on 20 values (mark 1.5%); the changes are 33% off; 12 of 12 go the right way. This met our marks.", "The HSE06 gap, against AlScN, AlBN, AlYN and ZnMgO films: 12% off on 13 values (mark 10%); the changes are 39% off; 7 of 8 go the right way. This missed our marks.", "The dopant's share past which rock salt is lower than wurtzite, against where it first appears in films: 33% off on 4 values (mark 25%). This missed our marks. It's 49% against 35 to 40% in AlScN, 37% against 58% in ZnMgO, and 19% against 30% in AlCrN.", "Other dopants weren't checked, nor the effects of vacancies or strain.", "VASP's r²SCAN+rVV10 differs by 1% on 7 energies (of 339 meV per formula unit on average).", "In undoped crystals, on 33 energies (of 350 meV per formula unit on average), the differences from the RPA are 3% for r²SCAN+rVV10, 5% for r²SCAN, 9% for PBEsol, 6% for LDA and 4% for HSE06.", "A doped cell's stress-free phases are searched twice, the second time harder. So a lower form may remain.", "Another quasi-random arrangement of the dopants changed 36 energies between phases by 5% on average, and 27 meV per formula unit at most."], "energy_over_the_wurtzite_phase_meV_per_formula_unit": {"layered hexagonal (held flat)": {"r²SCAN+rVV10": 651.4, "r²SCAN": 634.6, "PBEsol": 614.4, "LDA": 647.0, "HSE06": 648.6, "methods_agree_on_the_sign": "yes"}}, "lowest_of_these": {"r²SCAN+rVV10": "wurtzite", "r²SCAN": "wurtzite", "PBEsol": "wurtzite", "LDA": "wurtzite", "HSE06": "wurtzite"}, "changes": {"from": "GaN with Zn on 8.33% of the cation sites and Si on 8.33% of the cation sites, as a (0001) film at 0% biaxial strain", "the layered hexagonal (held flat) phase's energy over the wurtzite phase's, in meV per formula unit": {"r²SCAN+rVV10": 98.0, "r²SCAN": 86.8, "PBEsol": 91.2, "LDA": 99.5, "HSE06": 90.6, "methods_agree_on_the_sign": "yes"}, "the wurtzite phase's gap, in eV": {"r²SCAN+rVV10": 0.04, "r²SCAN": 0.04, "PBEsol": 0.03, "LDA": 0.03, "HSE06": 0.06, "methods_agree_on_the_sign": "too close to tell"}, "the wurtzite phase's last filled and first empty levels, in eV": {"HSE06": [0.09, 0.15]}}, "phases": {"wurtzite": {"search": "PET-MAD relaxed 17 starts, of which 17 kept this phase, and r²SCAN+rVV10 refined 1.", "r²SCAN+rVV10": {"a_A": 3.099, "c_A": 5.21, "c_over_a": 1.681, "mean_u": 0.3713, "least_and_most_buckling_of_a_column_A": [0.61, 0.75], "volume_per_cation_site_A3": 21.67, "by_element": {"Ga": {"coordination": 3.9, "bond_A": 1.919, "bader_charge_e": 1.68}, "Zn": {"coordination": 4.0, "bond_A": 1.987, "bader_charge_e": 1.12}, "Si": {"coordination": 4.0, "bond_A": 1.767, "bader_charge_e": 3.15}, "N": {"coordination": 3.8, "bond_A": 1.904, "bader_charge_e": -1.75}}, "mean_stress_in_the_plane_GPa": -9.6}, "r²SCAN": {"a_A": 3.106, "c_A": 5.219}, "PBEsol": {"a_A": 3.104, "c_A": 5.221}, "LDA": {"a_A": 3.075, "c_A": 5.176}, "gap_eV": {"r²SCAN+rVV10": 2.03, "r²SCAN": 2.04, "PBEsol": 1.56, "LDA": 1.78, "HSE06": 2.98}}, "layered hexagonal (held flat)": {"r²SCAN+rVV10": {"a_A": 3.099, "c_A": 5.337, "c_over_a": 1.722, "mean_u": 0.5, "least_and_most_buckling_of_a_column_A": [0.0, 0.0], "volume_per_cation_site_A3": 22.19, "by_element": {"Ga": {"coordination": 3.2, "bond_A": 1.837, "bader_charge_e": 1.68}, "Zn": {"coordination": 3.0, "bond_A": 1.872, "bader_charge_e": 1.08}, "Si": {"coordination": 3.3, "bond_A": 1.706, "bader_charge_e": 3.16}, "N": {"coordination": 3.1, "bond_A": 1.824, "bader_charge_e": -1.75}}, "mean_stress_in_the_plane_GPa": -24.2}, "r²SCAN": {"a_A": 3.106, "c_A": 5.449}, "PBEsol": {"a_A": 3.104, "c_A": 5.385}, "LDA": {"a_A": 3.075, "c_A": 5.309}, "gap_eV": {"r²SCAN+rVV10": 2.06, "r²SCAN": 2.01, "PBEsol": 1.55, "LDA": 1.74, "HSE06": 2.9}, "last_filled_and_first_empty_levels'_shifts_from_the_wurtzite_phase_eV": {"HSE06": [-0.26, -0.33]}}}, "r²SCAN+rVV10_structure_of_the_wurtzite_phase": {"cell_A": [[9.297, 0.0, 0.0], [0.0, 10.735, 0.0], [0.0, 0.0, 10.42]], "fractional_positions": {"Ga": "0.9980 0.9992 0.9989; 0.1679 0.2498 0.9974; 0.0002 0.1674 0.2502; 0.1659 0.4153 0.2520; 0.0034 0.9996 0.5019; 0.1704 0.2483 0.5023; 0.9996 0.1674 0.7504; 0.1714 0.4188 0.7442; 0.0004 0.4987 0.9974; 0.1701 0.7497 0.9983; 0.9987 0.6654 0.2528; 0.1687 0.9171 0.2526; 0.0006 0.5006 0.5017; 0.1653 0.7510 0.5025; 0.0012 0.6675 0.7503; 0.1676 0.9158 0.7511; 0.3360 0.9986 0.9971; 0.5011 0.2507 0.9976; 0.3342 0.1653 0.2504; 0.4984 0.4173 0.2516; 0.4957 0.2493 0.5042; 0.3354 0.1653 0.7503; 0.3334 0.5016 0.9983; 0.4990 0.7482 0.9956; 0.5019 0.9181 0.2527; 0.5008 0.7505 0.4986; 0.4994 0.9147 0.7502; 0.8312 0.2509 0.9982; 0.6641 0.1678 0.2518; 0.6629 0.0003 0.5020; 0.8330 0.2484 0.4999; 0.6647 0.1680 0.7504; 0.8314 0.4170 0.7485; 0.6665 0.4998 0.9963; 0.8312 0.7517 0.9978; 0.8301 0.9188 0.2541; 0.6658 0.5005 0.4987; 0.8338 0.7521 0.5013; 0.6655 0.6661 0.7471; 0.8332 0.9173 0.7505", "Zn": "0.3332 0.0001 0.5047; 0.4976 0.4202 0.7486; 0.3352 0.6654 0.7478; 0.6669 0.0008 0.9998", "Si": "0.3348 0.6617 0.2515; 0.3320 0.4993 0.4967; 0.8344 0.4179 0.2508; 0.6681 0.6643 0.2526", "N": "0.9986 0.9985 0.1862; 0.1667 0.2518 0.1845; 0.0013 0.1689 0.4348; 0.1766 0.4233 0.4376; 0.0004 0.0017 0.6866; 0.1667 0.2503 0.6867; 0.9989 0.1680 0.9378; 0.1679 0.4176 0.9338; 0.9881 0.4938 0.1913; 0.1810 0.7399 0.1936; 0.9986 0.6651 0.4352; 0.1627 0.9121 0.4329; 0.9995 0.4994 0.6852; 0.1620 0.7516 0.6835; 0.0004 0.6660 0.9409; 0.1656 0.9159 0.9394; 0.3349 0.9972 0.1842; 0.4999 0.2542 0.1860; 0.3331 0.1719 0.4316; 0.4880 0.4249 0.4376; 0.3329 0.9990 0.6938; 0.4993 0.2477 0.6849; 0.3338 0.1669 0.9374; 0.4990 0.4193 0.9438; 0.3314 0.5103 0.1917; 0.5015 0.7305 0.1982; 0.3332 0.6531 0.4240; 0.5030 0.9119 0.4330; 0.3278 0.4997 0.6594; 0.5059 0.7505 0.6786; 0.3331 0.6652 0.9400; 0.4973 0.9112 0.9360; 0.6670 0.0017 0.1915; 0.8312 0.2661 0.1909; 0.6646 0.1700 0.4363; 0.8340 0.4168 0.4202; 0.6671 0.0007 0.6864; 0.8339 0.2515 0.6835; 0.6673 0.1729 0.9342; 0.8337 0.4184 0.9355; 0.6798 0.5058 0.1981; 0.8189 0.7434 0.1914; 0.6687 0.6652 0.4201; 0.8333 0.9181 0.4383; 0.6728 0.5027 0.6786; 0.8336 0.7496 0.6850; 0.6670 0.6654 0.9359; 0.8381 0.9135 0.9339"}}, "run_times": ["one phase's search with PET-MAD, and its r²SCAN+rVV10 relaxations in our DFT code, 2 runs (96 atoms): 94 to 130 s each on 8 vCPUs (AMD EPYC).", "one phase's r²SCAN+rVV10 relaxations in our DFT code as a clamped film, with starts and steps from PET-MAD (96 atoms): 147 s on 8 vCPUs (AMD EPYC).", "one route's r²SCAN+rVV10 relaxations and elastic bands in our DFT code, with starts and steps from PET-MAD (96 atoms): 1,216 s on 8 vCPUs (AMD EPYC 9755).", "r²SCAN+rVV10 single points in our DFT code, with a search for lower electronic states and Bader charges (96 atoms): 455 s on 8 vCPUs (AMD EPYC 9755).", "the phases, bands and saddle relaxed again in r²SCAN, in our DFT code, with steps from PET-MAD (96 atoms): 926 s on 8 vCPUs (AMD EPYC 9755).", "r²SCAN single points in our DFT code, with a search for lower electronic states (96 atoms): 114 s on 8 vCPUs (AMD EPYC 9755).", "the phases, bands and saddle relaxed again in PBEsol, in our DFT code, with steps from PET-MAD (96 atoms): 654 s on 8 vCPUs (AMD EPYC 9755).", "PBEsol single points in our DFT code, with a search for lower electronic states (96 atoms): 59 s on 8 vCPUs (AMD EPYC 9755).", "the phases, bands and saddle relaxed again in LDA, in our DFT code, with steps from PET-MAD (96 atoms): 735 s on 8 vCPUs (AMD EPYC 9755).", "LDA single points in our DFT code, with a search for lower electronic states (96 atoms): 83 s on 8 vCPUs (AMD EPYC 9755).", "HSE06 single points in our DFT code, with a search for lower electronic states (96 atoms): 29 s on one H100."]}